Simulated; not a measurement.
{"formula": "CsBiIn2Br6", "space_group": "R3", "property": "spin–orbit splittings at the band edges", "method": {"name": "r²SCAN with spin–orbit coupling", "program": "dft", "known_error": "In our tests on 11 semiconductors with no atom heavier than tellurium, r²SCAN's split-off energies were typically 5% under the measured ones (in Carrier and Wei, arXiv:cond-mat/0403409), while its gaps are usually too narrow, and its spin splittings have had only one test against measurement (Sakano et al., arXiv:1205.3005)."}, "notes": ["The bands, and so the gap, were made self-consistent with spin–orbit coupling, with no atom moved.", "Coordinates of k are in the reciprocal axes of the conventional cell.", "The remaining notes are on the crystal's structure and ground state.", "Without spin–orbit coupling, the gap in r²SCAN+rVV10 of a compound of Pb, Bi or Po can be far wider than the real one, as it is in PbTe and Bi₂Te₃.", "With spin–orbit coupling a gap in r²SCAN+rVV10 is usually too narrow, so it needn't be nearer the real one than the gap without."], "structure": {"cell": {"a": 7.888, "c": 22.164}, "sites": [["Cs", "3a", 0, 0, 0], ["Bi", "3a", 0, 0, 0.4806], ["In", "3a", 0, 0, 0.2957], ["In", "3a", 0, 0, 0.8184], ["Br", "9b", -0.0466, 0.2677, 0.5532], ["Br", "9b", 0.005, 0.5826, 0.066]], "relaxed_in": "r²SCAN+rVV10", "starting_structure": "a calculated one from the Alexandria database"}, "values": {"r²SCAN_gap_without_the_coupling_eV": 1.93, "r²SCAN_gap_with_the_coupling_eV": 1.04, "valence_top_at": "near k = (0.06, −0.04, 0.01)", "conduction_bottom_at": "near k = (0.11, 0.11, 0.98)", "valence_spin_splitting_meV": 45, "valence_spin_splitting_coefficient_α_eV_Å": 0.5, "conduction_spin_splitting_meV": 310}, "ground_state": {"method": "r²SCAN+rVV10", "program": "dft", "energy_above_hull_meV_per_atom": 134, "magnetic_order": "none"}, "notes_on_the_results": {"notes": ["Without the coupling, neither edge is a threefold level that lies clear of the other bands, so no split-off energy is given.", "Spins at the valence edge: the band's two branches lie 45 meV apart. The edge lies 0.046 Å⁻¹ from Γ, where time reversal makes them meet, and 10.0 meV higher than the band there. Near Γ they part by 2αk, with a linear coefficient α of 0.50 eV Å across [0 0 1] and 0.13 along it. The spins mix Rashba's pattern with a radial one. Their component along any one axis makes up at most 48% of their squared length, with each direction of k weighted by its splitting squared. Rashba's pattern makes up 54% of the spins' squared length, with the same weights.", "Spins at the conduction edge: the band's two branches lie 305 meV apart. The edge is a valley away from the k-points at which time reversal makes them meet, so it has no linear coefficient. Of such points the band comes nearest to the edge at the zone-boundary point k = (0, 0, 1.5), 104 meV higher, near which its branches part by 2αk, with α of 1.01 eV Å across [0 0 1] and 0.20 along it."]}, "run_times": {"this_property": ["r²SCAN single point, 2 runs (10 atoms): 7 s (25 k-points) and 18 s (100 k-points) on 4 vCPUs (Intel Xeon).", "r²SCAN single point with band energies, 2 runs (10 atoms, 25 k-points): 13 s (bands at 25 k-points) and 22 s (bands at 53 k-points) on 4 vCPUs (Intel Xeon).", "r²SCAN+SOC single point with band energies (10 atoms, 25 k-points, with a search for the band edges over many further k-points): 65 s on 16 vCPUs (Intel Xeon).", "Together these used 21 vCPU-minutes."]}}